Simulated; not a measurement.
{"formula": "Ra2YbTaO6", "space_group": "Fm-3m", "property": "electric field gradients and quadrupole couplings", "method": {"name": "r²SCAN", "program": "dft", "known_error": "In our tests on 74 crystals, none a known magnet or with a U, 83 quadrupole couplings lay typically 10% from the measured ones, but small ones can be far off, and in four salts with nearly degenerate d orbitals Fe's Mössbauer splittings were mostly 1.6 to 3 times too large."}, "notes": ["The gradients are for atoms at rest. Vzz is the tensor's principal value of largest size. A coupling is the size of eQVzz/h, for the isotope's tabulated quadrupole moment Q (Stone, IAEA, INDC(NDS)-0833, 2021).", "Spin–orbit coupling is left out, which can move the gradients at and beside Yb and Ta. In our tests it moved some heavy elements' by next to nothing, and Bi's in Bi₂Se₃ by over half.", "We haven't compared a gradient at Ra with measurement, so the known error doesn't cover it.", "The gradients are those of the magnetic state, whose order, uneven filling of the orbitals or slight distortion can give a site a gradient or an asymmetry that the structure's symmetry forbids. Where it makes a site's atoms differ, the largest is given. An NQR line leaves out the hyperfine field of that order, which would split it.", "The remaining notes are on the crystal's structure and ground state.", "Nearly all the compounds of Ra from which the hull is built are copies of like elements' compounds, so a missing competing phase is likelier than usual.", "r²SCAN binds trivalent Yb too weakly, by about 0.6 eV for each Yb atom beyond its usual error, and divalent YbCl₂ by 0.4, in our tests against measurement. It also puts Yb's filled 4f levels too high, which narrows the gap of a compound of divalent Yb or closes it.", "Beside the open 4f shell of trivalent Ce, Eu or Yb, the gap in r²SCAN usually opens at the 4f levels, and was 4 to 8 times too narrow in our tests on five oxides.", "With spin–orbit coupling a gap in r²SCAN is usually too narrow, so it needn't be nearer the real one than the gap without.", "r²SCAN can choose the wrong magnetic order, or give one to a crystal that really has none."], "caution": "The crystal's structure or ground state is in some doubt; see the notes after the results.", "values": {"sites": {"Ra": {"Vzz_1e21_V_per_m2": -0.28, "asymmetry": 0.0}, "Yb": {"Vzz_1e21_V_per_m2": null}, "Ta": {"Vzz_1e21_V_per_m2": -0.51, "asymmetry": 0.0, "isotope": "181Ta", "quadrupole_coupling_size_MHz": 39.2, "highest_NQR_line_MHz": 8.4}, "O": {"Vzz_1e21_V_per_m2": 0.6, "asymmetry": 0.19, "Vzz_axis": "at 20° to its shortest bond (to Ta)", "isotope": "17O", "quadrupole_coupling_size_MHz": 0.371, "highest_NQR_line_MHz": 0.111}}}, "structure": {"cell": {"a": 8.484}, "sites": [["Ra", "8c", 0.25, 0.25, 0.25], ["Yb", "4a", 0, 0, 0], ["Ta", "4b", 0.5, 0.5, 0.5], ["O", "24e", 0.2635, 0, 0]], "relaxed_in": "r²SCAN", "starting_structure": "a guess, made by putting other elements into another crystal's structure, with its cell estimated from like compounds, by learned potentials and a fit to DFT's volumes"}, "ground_state": {"method": "r²SCAN", "program": "dft", "energy_above_hull_meV_per_atom": 0, "magnetic_order": "ferromagnetic", "kind_of_order_is_decided_in_this_method": false}, "notes_on_the_results": {"notes": ["In 10²¹ V/m², Vzz comes out as −1.86 (asymmetry 0.00) at Yb. That isn't given as a value, since the f shell may be partly filled, and this calculation can't be relied on for which of its orbitals are filled.", "By Löwdin's projections, O's p orbital along the axis of Vzz holds 1.65 electrons, and the two across it 1.66 each on average. These counts move charge from anions to cations, so they compare only between sites with like neighbours, and to about 0.03 electron. In our tests an imbalance of under 0.2 electron followed the gradient poorly.", "The remaining notes are on the crystal's structure and ground state.", "The magnetic order is undecided, since the lowest states are too close to rank with confidence."]}, "run_times": {"this_property": ["r²SCAN single point with electric field gradients (10 atoms, 7×7×7 k-mesh, spin-polarised): 1.9 min on 4 vCPUs (Intel Xeon).", "r²SCAN single point (10 atoms, 7×7×7 k-mesh, spin-polarised): 1.7 min on 4 vCPUs (Intel Xeon).", "Together these used 14 vCPU-minutes."]}}